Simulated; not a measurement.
{"conductor": "CuAl2 (θ phase)", "grain_boundary": "asymmetric 31° boundary (-5 -3 4)/(-3 2 1)", "guest": "O", "series": ["O at the asymmetric 31° boundary (-5 -3 4)/(-3 2 1) of CuAl2 (θ phase)", "3.63 guests per nm² at the asymmetric 31° boundary (-5 -3 4)/(-3 2 1) of CuAl2 (θ phase)"], "method_of_the_energies": "Plane-wave PAW DFT in our DFT code, at 0 K, without vibrations or spin–orbit coupling. The periodic cell has 242 atoms, and two boundaries about 16 Å apart, which an inversion makes alike. r²SCAN relaxed its atoms (to 0.015 eV/Å, on a coarser mesh, and without the program's test for saddles) and its third vector. The energies are single points on a mesh of 18 k-points in the whole zone, in a single layer along the normal, with a Gaussian smearing of 0.15 eV extrapolated to none, and with the search for lower electronic states on. Those in PBEsol and RPBE are on r²SCAN's structures, scaled evenly to each method's own bulk volume. The plane waves fade out smoothly around 540 eV in r²SCAN, 510 eV in PBEsol and 510 eV in RPBE. The segregation energy is the mean cost of moving a guest to the boundary from the perfect crystal, so a negative one favours the boundary. In the perfect crystal the guest is taken as an added atom, and has the lowest of 2 forms that r²SCAN relaxed, in holes that a learned potential proposed. That cell is fixed, and has 144 sites and 66 k-points. Any of the host's formula units that are gained or lost count at the bulk's energy. The clean boundary has the same cutoffs and k-points.", "method_of_the_resistance": "Landauer transmission at zero bias between two semi-infinite perfect crystals, from plane-wave PAW DFT in our DFT code, in r²SCAN, PBEsol and LAK (the meta-GGA of Lebeda, Aschebrock and Kümmel), all on one structure. The junction's potential comes from a slab of 349 atoms, with about 15 Å or more of each crystal, k-points that span 38 Å or more, a Gaussian smearing of 0.1 eV and no search for lower electronic states. Each crystal's potential comes from a bulk run of its own. The plane waves fade out smoothly around 540 eV in r²SCAN, 510 eV in PBEsol and 570 eV in LAK. The conductance per area, G, is averaged over the electrons' energies at 300 K, with the atoms at rest, and is summed over 42 inequivalent k-points in r²SCAN, on a fixed mesh of 10×8. With G₁ and G₂ the perfect crystals' ballistic conductances, the specific resistance is 1/G − (1/G₁ + 1/G₂)/2, a formula that takes the arriving electrons' directions to be randomised. 1 fΩ m² is 10⁻¹⁵ Ω m². The junction is one boundary of the periodic cell, cut midway to the next on each side, and not relaxed again. The program's second, refined self-consistent run was left out.", "structure_found_by": "The clean boundary is the lowest that r²SCAN relaxed after a search on learned potentials. Each of its repeats was given 4 guests. 4 independent searches, and one more from their best, made 10,809 trials on the learned NEP89 and PET-MAD-XS, many with annealing, that varied the guests' places and the host's atoms. The learned PET-MAD ranked the best, and another learned potential annealed the lowest again. r²SCAN relaxed 16 candidates, and this is the lowest that ended soundly, as the relaxation's mesh ranked them. No larger repeat was tried, and the search kept the boundary to a layer about 10 Å thick. The host could rebuild, so the added resistance includes any change of the host's own form, and the segregation energy any gain that the clean boundary's search had missed.", "tests": "For three lone O and C atoms at such boundaries in Ru and Cu, finer meshes at the boundary changed the segregation energy by at most 0.025 eV (2.5%). A finer sum over k-points, with 15 Å of each crystal in place of 11, changed the added resistance by at most 3% of itself. Thicker grains weren't tested with a guest. Without one, grains about 1.7 times as thick changed the resistance by 7% in MoSi2, by 4% in Cu and by under 2% in seven other conductors. On 15 ordered grain boundaries in 11 conductors, 25 Å of each crystal in the slab changed the resistance by at most 0.5%. As a second code, SIESTA with TBtrans repeated 21 of our smaller general boundaries and faults in PBEsol, on the same structures and by the same formula. Of those, 9 had guests, and all were drawn at random. Our DFT code's whole resistance differed from SIESTA's by a median 0.9%, and by at most 19%.", "lab_check": "We found no usable measurement of what a known amount of an impurity adds to a boundary's resistance. On elemental metals' clean boundaries this method missed its lab check, as in earlier studies, since real polycrystals resisted up to several times as much. These energies haven't been compared with measurements.", "geometry": {"chosen": "At random, from the boundaries with unlike planes on the two sides that fit a small periodic cell, are turned by over 15° and lie over 10° from a symmetric one. It stands for a general boundary, but isn't a draw from a real film's.", "lower grain": {"plane": "(-5 -3 4)", "along_x": "[1 -3 -1]"}, "upper grain": {"plane": "(-3 2 1)", "along_x": "[-1 -1 -1]"}, "disorientation_deg": 31, "that_smallest_equivalent_rotation's_axis_from_the_boundary's_normal_deg": 90, "largest_strain_of_either_grain_in_the_plane_percent": 0.4, "r²SCAN_lattice_constants_A": [6.001, 6.001, 4.8]}, "doubts": ["Some of these results are doubtful; see the notes after them."], "guests_per_nm2": 3.63, "segregation_energy_eV": {"r²SCAN": -0.35, "PBEsol": -0.23, "RPBE": -0.32}, "resistance": {"r²SCAN": {"specific_resistance_fOhm_m2": 1.4, "conductance_per_fOhm_m2": 0.407, "perfect_crystal's_ballistic_conductance_per_fOhm_m2": {"lower grain": 0.962, "upper grain": 0.933}, "percent_of_channels_reflected": {"lower grain": 57.7, "upper grain": 56.4}, "percent_that_must_reflect_for_want_of_a_channel_at_the_same_wavevector_of_this_cell": {"lower grain": 7.0, "upper grain": 4.0}, "change_in_the_resistance_on_every_other_k_point_percent": 1.0}, "PBEsol": {"specific_resistance_fOhm_m2": 1.31, "conductance_per_fOhm_m2": 0.4292, "perfect_crystal's_ballistic_conductance_per_fOhm_m2": {"lower grain": 0.995, "upper grain": 0.964}, "percent_of_channels_reflected": {"lower grain": 56.9, "upper grain": 55.5}, "percent_that_must_reflect_for_want_of_a_channel_at_the_same_wavevector_of_this_cell": {"lower grain": 6.0, "upper grain": 3.0}, "change_in_the_resistance_on_every_other_k_point_percent": 1.4}, "LAK": {"specific_resistance_fOhm_m2": 1.45, "conductance_per_fOhm_m2": 0.3963, "perfect_crystal's_ballistic_conductance_per_fOhm_m2": {"lower grain": 0.944, "upper grain": 0.915}, "percent_of_channels_reflected": {"lower grain": 58.0, "upper grain": 56.7}, "percent_that_must_reflect_for_want_of_a_channel_at_the_same_wavevector_of_this_cell": {"lower grain": 7.0, "upper grain": 4.0}, "change_in_the_resistance_on_every_other_k_point_percent": 1.3}}, "its_range_across_methods_as_percent_of_their_mean": 10.0, "resistivity_that_one_such_boundary_across_a_line_every_10_nm_would_add_uOhm_cm": {"r²SCAN": 14.0, "PBEsol": 13.1, "LAK": 14.5}, "the_clean_boundary": {"r²SCAN_energy_J_m2": 0.49, "specific_resistance_fOhm_m2": {"r²SCAN": 0.999, "PBEsol": 0.932, "LAK": 1.03}}, "added_resistance": {"fOhm_m2": {"r²SCAN": 0.402, "PBEsol": 0.377, "LAK": 0.413}, "as_percent_of_the_clean": {"r²SCAN": 40.2, "PBEsol": 40.5, "LAK": 39.9}, "agreement": "Every method has the resistance rise.", "fOhm_m2_on_every_other_k_point": {"r²SCAN": 0.41, "PBEsol": 0.379, "LAK": 0.428}}, "the_boundary": {"about": "In r²SCAN, against the perfect crystal with as many atoms. An atom is disturbed if its dozen or so nearest neighbours lie, as a root mean square, over 0.24 Å from their places on either side, where one of the wrong element counts as missing. Those counts, the distances and the holes are of the host's atoms alone. A guest's neighbours reach to 1.25 times its shortest bond to another element, allowing for the atoms' sizes.", "guests": [{"height_over_the_boundary's_plane_A": -0.5, "neighbours_A": [["Al", 1.78], ["Al", 1.81], ["Al", 1.82]], "Voronoi_volume_A3": 11.2}, {"height_over_the_boundary's_plane_A": 0.6, "neighbours_A": [["Al", 1.87], ["Al", 1.88], ["Al", 1.95], ["Al", 1.96]], "Voronoi_volume_A3": 10.9}, {"height_over_the_boundary's_plane_A": 1.3, "neighbours_A": [["Al", 1.77], ["Al", 1.81], ["Al", 1.87]], "Voronoi_volume_A3": 12.9}, {"height_over_the_boundary's_plane_A": 0.0, "neighbours_A": [["Al", 1.81], ["Al", 1.83], ["Al", 1.84]], "Voronoi_volume_A3": 13.5}], "the_guest_in_the_bulk": {"sort": "an added atom", "neighbours_A": [["Al", 1.92], ["Al", 1.92], ["Al", 1.92], ["Al", 1.92]], "Voronoi_volume_A3": 10.6}, "with_the_guests": {"repeat's_area_A2": 110.3, "excess_volume_A3_per_A2": 0.37, "disturbed_atoms_per_nm2": 51.7, "thickness_of_their_layer_A": 9.5, "change_in_pairs_within_2.96_A_per_nm2": {"Al–Al": 16.3, "Al–Cu": -7.3, "Cu–Cu": 2.7}, "shortest_distances_A": {"Al–Al": {"here": 2.57, "in_the_bulk": 2.7}, "Al–Cu": {"here": 2.39, "in_the_bulk": 2.56}, "Cu–Cu": {"here": 2.36, "in_the_bulk": 2.4}}, "roomiest_hole's_distance_to_its_atoms_A": {"here": 2.67, "in_the_bulk": 1.85}}, "clean": {"repeat's_area_A2": 110.3, "excess_volume_A3_per_A2": 0.05, "disturbed_atoms_per_nm2": 42.6, "thickness_of_their_layer_A": 7.5, "change_in_pairs_within_2.96_A_per_nm2": {"Al–Al": 19.9, "Al–Cu": -2.7, "Cu–Cu": -0.9}, "shortest_distances_A": {"Al–Al": {"here": 2.62, "in_the_bulk": 2.7}, "Al–Cu": {"here": 2.34, "in_the_bulk": 2.56}, "Cu–Cu": {"here": 2.35, "in_the_bulk": 2.4}}, "roomiest_hole's_distance_to_its_atoms_A": {"here": 2.13, "in_the_bulk": 1.85}}}, "structure": {"repeat_in_the_plane_A": [[9.7691, 0.0, 0.0], [3.799, 11.289, 0.0]], "lower_crystal": {"fills_the_heights_below_A": 0.0, "vectors_A": [[-9.7691, 0.0, 0.0], [-3.799, -11.289, 0.0], [3.1029, 3.6834, 0.7826]], "atoms_A": [["Cu", 10.455, 4.427, 2.738], ["Cu", 9.874, 6.146, 4.306], ["Al", 7.407, 4.382, -0.218], ["Al", 11.671, 6.669, 2.565], ["Al", 10.498, 5.018, 0.249], ["Al", 8.58, 6.032, 2.099]]}, "atoms_between_A": [["Al", 6.188, 6.9, 0.24], ["Al", 10.505, 5.015, 0.255], ["Cu", 4.928, 4.664, 0.38], ["Cu", 11.723, 10.301, 0.389], ["Al", 6.185, 9.964, 0.559], ["Al", 10.516, 8.062, 0.564], ["Al", 9.267, 10.583, 1.004], ["Al", 3.836, 8.711, 1.018], ["Cu", 1.254, 2.699, 1.169], ["Cu", 8.064, 8.365, 1.203], ["Al", 5.48, 2.333, 1.26], ["Al", 9.812, 0.466, 1.347], ["Al", 8.567, 2.98, 1.741], ["Al", 3.131, 1.086, 1.825], ["Cu", 7.355, 0.723, 1.937], ["Cu", 4.36, 6.405, 1.943], ["Al", 8.601, 6.058, 2.091], ["Al", 3.127, 4.154, 2.107], ["Al", 6.266, 4.793, 2.509], ["Al", 11.676, 6.662, 2.557], ["Cu", 10.428, 4.402, 2.747], ["Cu", 7.488, 10.078, 2.791], ["Al", 6.26, 7.845, 2.913], ["Al", 11.693, 9.731, 2.914], ["Al", 5.02, 10.365, 3.335], ["Al", 9.343, 8.487, 3.424], ["Cu", 6.779, 2.458, 3.431], ["Cu", 3.804, 8.141, 3.509], ["Al", 1.185, 2.076, 3.656], ["Al", 5.619, 0.185, 3.738], ["Al", 4.308, 2.678, 3.989], ["Al", 8.625, 0.82, 4.194], ["Cu", 9.869, 6.169, 4.259], ["Cu", 3.128, 0.509, 4.35], ["Al", 4.297, 5.828, 4.38], ["Al", 8.682, 3.77, 4.528], ["Al", 7.45, 6.406, 4.888], ["Cu", 6.158, 4.218, 4.913], ["Al", 1.914, 4.546, 4.943], ["Cu", 13.041, 9.917, 5.124], ["Al", 11.695, 7.725, 5.157], ["Al", 7.497, 9.506, 5.354], ["Al", 5.167, 8.2, 5.722], ["Cu", 2.373, 2.257, 5.877], ["Al", 6.758, 1.905, 5.884], ["Al", 10.664, 10.217, 5.926], ["Cu", 9.314, 7.916, 5.929], ["Al", 1.32, 0.005, 5.997], ["Al", 4.155, 3.909, 6.347], ["Al", 4.43, 0.759, 6.52], ["Cu", 5.635, 5.894, 6.568], ["Al", 9.752, 5.546, 6.631], ["Cu", 7.693, 4.006, 6.874], ["Al", 9.997, 2.784, 6.978], ["Al", 3.122, 6.343, 7.062], ["Al", 3.212, 9.094, 7.372], ["Al", 7.652, 7.116, 7.571], ["Cu", 8.831, 9.841, 7.585], ["O", 5.387, 10.938, 7.748], ["Cu", 5.497, 2.621, 7.987], ["Al", 10.609, 7.808, 8.077], ["Al", 6.451, 9.563, 8.12], ["Al", 2.911, 2.494, 8.265], ["O", 9.414, 1.632, 8.275], ["Cu", 5.067, 7.453, 8.428], ["Al", 11.23, 4.777, 8.685], ["Al", 6.345, 4.904, 8.748], ["Cu", 3.925, 4.715, 8.811], ["O", 12.928, 10.294, 8.819], ["Al", 7.858, 2.376, 8.903], ["Cu", 8.784, 4.819, 8.95], ["Al", 11.068, 10.343, 8.956], ["Al", 0.689, 0.418, 9.129], ["Al", 5.329, 0.675, 9.417], ["O", 2.189, 1.47, 9.511], ["Cu", 2.684, 6.751, 9.658], ["Al", 8.635, 8.899, 9.891], ["Cu", 7.443, 6.7, 9.97], ["Al", 3.751, 8.966, 10.117], ["Cu", 6.185, 8.69, 10.495], ["Al", 5.082, 3.27, 10.6], ["Al", 9.864, 6.39, 10.61], ["Cu", 11.083, 8.503, 10.623], ["Al", 5.0, 6.378, 10.718], ["Al", 9.905, 3.572, 10.873], ["Al", 2.637, 4.649, 11.175], ["Al", 7.355, 4.589, 11.281], ["Cu", 9.958, 10.506, 11.299], ["Al", 2.422, 1.449, 11.301], ["Al", 7.365, 1.477, 11.398], ["Cu", 4.987, 10.557, 11.439], ["Cu", 4.89, 1.16, 11.937], ["Cu", 9.782, 1.248, 11.998], ["Al", 7.439, 10.275, 12.015], ["Al", 12.319, 10.299, 12.172], ["Al", 2.623, 7.187, 12.291], ["Al", 7.44, 7.233, 12.364], ["Cu", 3.703, 3.082, 12.782], ["Al", 9.848, 8.408, 12.799], ["Al", 4.952, 8.458, 12.827], ["Cu", 8.581, 3.137, 12.953], ["Al", 9.844, 5.347, 13.085], ["Al", 4.974, 5.296, 13.104], ["Al", 6.135, 2.788, 13.564], ["Al", 1.289, 2.817, 13.574], ["Cu", 2.543, 5.049, 13.684], ["Cu", 7.393, 5.056, 13.772], ["Al", 9.976, 11.061, 13.778], ["Al", 5.084, 11.082, 13.857], ["Al", 3.681, 0.99, 14.25], ["Al", 8.546, 1.013, 14.303], ["Cu", 11.124, 6.98, 14.517], ["Al", 7.472, 9.217, 14.526], ["Cu", 6.209, 7.004, 14.547], ["Al", 12.372, 9.198, 14.588], ["Al", 3.78, 6.701, 15.225], ["Al", 8.657, 6.723, 15.226], ["Cu", 9.922, 8.925, 15.253], ["Cu", 5.035, 8.939, 15.313], ["Al", 3.826, 3.612, 15.326], ["Al", 8.671, 3.662, 15.435]], "upper_crystal": {"fills_the_heights_above_A": 15.652, "vectors_A": [[-4.8846, 0.0, 0.0], [1.0856, -11.289, 0.0], [-2.3837, 3.8727, 1.57]], "atoms_A": [["Cu", 11.107, 6.993, 14.475], ["Cu", 9.918, 8.931, 15.258], ["Al", 8.685, 3.639, 15.402], ["Al", 9.839, 8.412, 12.761], ["Al", 9.858, 5.346, 12.977], ["Al", 8.666, 6.705, 15.187]]}}, "notes_on_the_results": {"doubts": ["The host has changed its form, which the added resistance includes. With the guests taken out again, r²SCAN relaxes it to 0.82 eV a repeat above the clean form, where it has 1.08 fΩ m² against the clean form's 0.999."]}, "run_times": ["search for the boundary's low forms, on the learned potentials NEP89, PET-MAD-XS and PET-MAD, 5 runs: 5,641 to 5,713 s each on 32 vCPUs (AMD EPYC).", "anneals by molecular dynamics, and relaxations with a learned potential, and not DFT (242 atoms): 744 s on one shared H100.", "r²SCAN relaxation of a form of the boundary, in our DFT code, 10 runs (242 atoms): 14 to 23 s each on one H100.", "r²SCAN single points of the grains' perfect crystals, in our DFT code (6 atoms): 6 s on one H200.", "r²SCAN relaxation of a form of the boundary, in our DFT code, 6 runs (242 atoms): 238 to 441 s each on 16 vCPUs (AMD EPYC, Intel Xeon, Intel Xeon 6975P-C).", "r²SCAN relaxation of the clean boundary, in our DFT code (234 atoms): 15 s on one H200.", "relaxations of the guest in the perfect crystal's holes, on the learned potential PET-MAD (145 atoms): 331 s on 32 vCPUs (AMD EPYC).", "r²SCAN relaxation of the guest in the perfect crystal, in our DFT code, 2 runs (145 atoms): 13 to 18 s each on one H200.", "r²SCAN single point of the perfect supercell, in our DFT code, 2 runs (144 atoms): 9 to 60 s each on one H200.", "r²SCAN single point of the guest in the perfect crystal, in our DFT code (145 atoms): 54 s on one H200.", "PBEsol relaxation of the bulk, in our DFT code (6 atoms): 36 s on 16 vCPUs (AMD EPYC).", "PBEsol single point of the guest in the perfect crystal, in our DFT code (145 atoms): 36 s on one H200.", "PBEsol single point of the perfect supercell, in our DFT code (144 atoms): 23 s on one H200.", "RPBE relaxation of the bulk, in our DFT code (6 atoms): 35 s on 16 vCPUs (AMD EPYC).", "RPBE single point of the guest in the perfect crystal, in our DFT code (145 atoms): 38 s on one H200.", "RPBE single point of the perfect supercell, in our DFT code (144 atoms): 26 s on one H200.", "r²SCAN single point of the bicrystal with its guests, in our DFT code (242 atoms): 56 s on one H100.", "r²SCAN single points of the grains' perfect crystals, in our DFT code (6 atoms): 16 s on one H100.", "PBEsol single point of the bicrystal with its guests, in our DFT code (242 atoms): 30 s on one H100.", "PBEsol single points of the grains' perfect crystals, in our DFT code (6 atoms): 13 s on one H100.", "RPBE single point of the bicrystal with its guests, in our DFT code (242 atoms): 29 s on one H100.", "RPBE single points of the grains' perfect crystals, in our DFT code (6 atoms): 15 s on one H100.", "r²SCAN single point of the bicrystal, in our DFT code (234 atoms): 45 s on one H100.", "PBEsol single point of the bicrystal, in our DFT code (234 atoms): 30 s on one H100.", "RPBE single point of the bicrystal, in our DFT code (234 atoms): 33 s on one H100.", "r²SCAN transmission in our DFT code, 3 runs (345 to 349 atoms): 145 to 157 s each on one H100.", "PBEsol transmission in our DFT code, 2 runs (345 to 349 atoms): 131 to 138 s each on one H100.", "LAK transmission in our DFT code, 2 runs (345 to 349 atoms): 161 to 168 s each on one H100.", "r²SCAN relaxation of the boundary with its guests taken out again, in our DFT code (234 atoms): 20 s on one H100."]}